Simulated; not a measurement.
{"formula": "Y6SeO12", "space_group": "R-3", "property": "point defect", "of": {"defect": "Mg on Y's site"}, "method": {"name": "HSE06 supercell at one k-point, with the atoms held where r²SCAN left them after a search in PBEsol, and corrected for its size", "program": "VASP 6.6.1, with our DFT code for the band gap and the permittivities, and pydefect 0.10.1 for the correction"}, "notes": ["Charges from +1 to −1 were calculated, in a supercell of 76 atoms whose images lie 9.7 Å apart. There, at one mean-value k-point, away from Γ, VASP relaxed nine defect structures with PBEsol, and then, with r²SCAN, the best at each charge that the defect held. A relaxation stops, often at its first step in the second functional, once it is predicted to gain under 4 meV more in the first or 8 meV in the second, and that gain is counted. One that runs out of steps may have up to 50 meV left. The size correction (after Kumagai and Oba) uses a static permittivity of 14.3 to 15.6 by axis.", "This Mg has no valence electron left to give once the defect's charge is −1, so at +1 the further holes are on the host's atoms. Only the nearest neighbours are listed, so longer bonds may be left out.", "The remaining notes are on the crystal's structure and ground state.", "The gap in r²SCAN is typically 20 to 30% too narrow, by our tests."], "caution": "Some of these results are doubtful; see the notes after them.", "structure": {"cell": {"a": 9.664, "c": 9.29}, "sites": [["Y", "18f", 0.045, 0.2554, 0.6456], ["Se", "3a", 0, 0, 0], ["O", "18f", 0.0337, 0.2266, 0.4033], ["O", "18f", 0.0436, 0.1772, 0.8925]], "relaxed_in": "r²SCAN", "starting_structure": "a guess, made by putting other elements into another crystal's structure, and relaxing or resizing it with learned potentials"}, "values": {"host_band_gap_eV": 3.92, "stable_charges": [1, -1], "transition_levels": [{"charges": "+1/-1", "above_valence_band_eV": 1.22, "below_conduction_band_eV": 2.7}]}, "ground_state": {"method": "r²SCAN", "program": "our DFT code", "energy_above_hull_meV_per_atom": 8, "magnetic_order": "none"}, "notes_on_the_results": {"notes": ["VASP then ran HSE06 on three of the defect's structures and on the perfect cell, with the atoms held. Those are the states that were stable in r²SCAN or might become so, and the hybrid hasn't tested any other charge. The valence-band top is the perfect cell's highest level, moved by r²SCAN's step from its k-point to the true top, and the gap of 3.9 eV is HSE06's by our DFT code.", "As the Fermi level rises through the gap, the defect's charge goes from +1 to −1. (+1/−1) lies 1.22 eV above the valence-band top and 2.70 eV below the conduction-band bottom. It takes more than one electron at once (negative U), and there the charge 0 lies 0.24 eV higher.", "Counting from the valence-band top, the study from r²SCAN's energies, in the same gap, has (+1/−1) at 1.16 eV.", "At a charge of −1, it has 5 O at 2.01 to 2.48 Å, where Y had 7 O at 2.17 to 2.61 Å (of which 2 O are now 2.82 to 3.08 Å away), and lies 0.3 Å off the site. At a charge of +1, it has 5 O at 1.93 to 2.36 Å, where Y had 7 O at 2.17 to 2.61 Å (of which 2 O are now 3.01 to 3.07 Å away), and lies 0.6 Å off the site, and one O atom has moved 0.8 Å towards the defect's site, and two O have formed a bond of 1.53 Å.", "At a charge of +1, HSE06 leaves a force of 1.0 eV/Å, net of any in the perfect cell, on an atom, so that state might gain up to some tenths of an eV by relaxing.", "HSE06 often makes so wide a gap too narrow, by a few tenths of an eV or, in the widest, by over 2 eV, so levels may lie further from one edge or both than is given, and one just inside the true gap may be missed."], "on_the_method": {"known_error": "Only two deep acceptors' levels were checked, which were 0.06 and 0.13 eV deeper than measured."}}, "run_times": {"this_property": ["Our DFT code, r²SCAN single point (19 atoms, 54 k-points): 7 s on 4 vCPUs (Intel Xeon).", "Our DFT code, HSE06 single point with band energies (19 atoms, 54 k-points, bands at 1 k-point): 68 s on 16 vCPUs (Intel Xeon).", "Our DFT code, r²SCAN single point with band energies (19 atoms, 100 k-points, bands at 4 k-points): 12 s on 4 vCPUs (Intel Xeon).", "Our DFT code, r²SCAN DFPT Γ-point phonons, permittivity and Born charges with their ground state (19 atoms, 81 k-points, further k-points of its own for the field's response): 54 s on 16 vCPUs (AMD EPYC).", "pydefect, finite-size charge corrections, 10 runs: 2 to 4 s each on 4 vCPUs, summing to 28 s.", "Its runs, timed or not, include those on the perfect crystal, and the semilocal search for the defect's structures."]}}